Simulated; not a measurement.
{"formula": "Np2H2SeS", "space_group": "P-3m1", "property": "effective masses", "method": {"name": "r²SCAN without spin–orbit coupling or phonons, as the bare bands' conductivity masses, averaged over each edge's carriers at 300 K", "program": "The DFT code and BoltzTraP2 26.3.1"}, "notes": ["A carrier's mass is the harmonic mean over directions.", "The distance to the next band is the least at one k-point, among the states within 0.1 eV of the edge.", "The moments are held in their order, which a real crystal may have lost at 300 K. Another order, even of nearly the same energy, can halve or double a heavy mass.", "Values are capped at 50 mₑ. A heavier mass is only rough, and the interpolation's noise can make it far too light.", "In reality an actinide's 5f bands are much changed by spin–orbit coupling and by correlation, which are left out, so the figures for any edge that is made of them are only a rough guide.", "The remaining notes are on the crystal's structure and ground state.", "A partly filled 5f shell has several states in r²SCAN, and a calculation can end in one that is up to 0.1 eV per atom above the lowest, with another gap and another ranking of the magnetic orders.", "The ground state's moments on neptunium are the spins alone, without the orbital moments that spin–orbit coupling brings. The real moments on neptunium, and their order, may be quite different, or they may vanish.", "r²SCAN puts the filled 5f levels of neptunium too high and the empty ones too low, so the real gap may be much wider than r²SCAN's.", "The ground state's two gaps alone don't show whether spin–orbit coupling has inverted the bands.", "With spin–orbit coupling a gap in r²SCAN is usually too narrow, unless the bands are inverted, so it needn't be nearer the real one than the gap without.", "r²SCAN can choose the wrong magnetic order, or give one to a crystal that really has none."], "caution": "Some of these results are doubtful; see the notes after them.", "structure": {"cell": {"a": 3.946, "c": 7.704}, "sites": [["Np", "2d", "1/3", "2/3", 0.2616], ["H", "2d", "1/3", "2/3", 0.739], ["Se", "1a", 0, 0, 0], ["S", "1b", 0, 0, 0.5]], "relaxed_in": "r²SCAN", "starting_structure": "a calculated one from the Alexandria database"}, "values": {"electron_mass_mₑ": 0.41, "electron_masses_by_direction_mₑ": {"in the ab plane": 0.42, "along c": 0.39}, "electron_density_of_states_mass_mₑ": 0.37, "effective_density_of_conduction_states_at_300_K_per_cm3": 5.7e+18, "distance_to_the_next_conduction_band_of_its_spin_eV": 0.9, "hole_mass_mₑ": 8.4, "hole_masses_by_direction_mₑ": {"in the ab plane": 5.7, "along c": "over 50"}, "hole_density_of_states_mass_mₑ": 15, "effective_density_of_valence_states_at_300_K_per_cm3": 1.4e+21, "distance_to_the_next_valence_band_of_its_spin_eV": 0.0}, "ground_state": {"method": "r²SCAN", "program": "dft", "energy_above_hull_meV_per_atom": 0, "magnetic_order": "antiferromagnetic"}, "notes_on_the_results": {"notes": ["Spin–orbit coupling, which is left out, takes much of r²SCAN's gap, so the real masses may be far from these, and even several times lighter.", "Holes: 5.72 mₑ in the ab plane and 130 along c, with a harmonic mean of 8.39. Their density-of-states mass, with all bands and valleys, is 14.8 mₑ. At the edge's own wavevector, the next band of its spin lies 0.10 eV lower. Among the states within 0.1 eV of the edge, that vertical distance falls to zero.", "The gap of these bands, 0.37 eV, is well under HSE06's, 1.36, so their edges may be other states than the real ones, or have other shapes.", "The magnetic cell is twice as large as the crystal's primitive cell. That folds the bands, so the next band can be the same one, brought from another wavevector."], "on_the_method": {"known_error": "We have no test on magnets or on bands as narrow as its holes', whose masses depend strongly on the functional, and whose real carriers often hop as small polarons."}}, "run_times": {"this_property": ["r²SCAN single point with band energies, 5 runs (12 atoms, 225 k-points, spin-polarised): from 15 s (bands at 39 k-points) to 35 s (bands at 320 k-points) on 16 vCPUs (AMD EPYC), summing to 2.0 min.", "r²SCAN single point with band energies (12 atoms, 225 k-points, bands at 1 k-point, spin-polarised): 19 s on 4 vCPUs (AMD EPYC).", "BoltzTraP2, band interpolation and Boltzmann transport (12 atoms, 18 bands, 206 irreducible k-points): 11 s on 4 vCPUs (Intel Xeon).", "Together these used 35 vCPU-minutes."]}}